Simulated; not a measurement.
{"film": "MoSi2", "face": "tetragonal MoSi₂(112)", "precursor": "Mo(PF3)6", "co_reactants": ["SiH2I2"], "about": "A calculated cycle of thermal atomic layer deposition (ALD), in growth on one face of the film itself, so it says nothing of nucleation on another material. Its values are calculated, and use a measurement only where they say so. The precursor and the process may never have been tried, and volatility wasn't calculated. * marks an adsorbed species, (g) a gas and (s) a solid. Formulas show which atoms are joined, and no multiple bonds.", "caveat": "In rev-vdW-DF2's tests of this slab with Cl, CO and an adatom, a finer k-mesh than the energies' moved an energy of adsorption by up to 0.02 eV (1.8%), a wider cell (where the site was the same) by 0.03 eV (2.3%), and more held layers by 0.09 eV (7.4%), where the percentages are of those energies' mean size. Its outer atoms shift off their symmetric places, in patterns that lie within 0.02 eV a cell of one another. The film is taken to be this form of the crystal, though it may grow in another, or be amorphous.", "series": ["Thermal ALD on tetragonal MoSi₂(112) with SiH2I2, in which the metal's precursor changes", "Thermal ALD on tetragonal MoSi₂(112) from Mo(PF3)6, in which the co-reactant changes", "Thermal ALD from Mo(PF3)6 and SiH2I2, in which the film or its face changes"], "conditions": "Mo(PF3)6 at 10 Pa for 2 s, then SiH2I2 at 100 Pa for 10 s, each followed by 5 s in vacuum.", "method": {"slab": "The slab was cut from the crystal at rev-vdW-DF2's lattice (a = 3.215, c = 7.867 Å), and is 8.3 Å thick, with its lowest 57% of atoms held and Si outermost. In rev-vdW-DF2 it had the lowest surface energy of 19 endings of 9 low-index faces that aren't polar, each in its smallest cell, at chemical potentials midway between those of the film's equilibria with its two neighbouring solids.", "dft": "Plane-wave PAW DFT in our DFT code. Each adsorbed fragment and each step was calculated alone on a slab about 11 to 14 Å wide. Learned potentials proposed poses and paths, and rev-vdW-DF2 gave the structures and the adsorbates' harmonic vibrations. r²SCAN+rVV10, optB88-vdW and RPBE are single points on those. optB88-vdW is close kin to rev-vdW-DF2, so their agreement shows little. RPBE has no dispersion, and can leave a molecule unbound on those structures, which acts as a false barrier to its landing, so its kinetics means little for bulky precursors.", "network": "The steps were listed by rule: the loss of each ligand, the scissions of small fragments, chosen transfers of H and of ligands, and the ways to volatile products. A step outside that list may be faster. A metal complex or silane that any of our cycles doses is taken only in the pose in which it lands, even where a step makes it on the face. Some have a form that is lower by 0.2 to about 2 eV, so such a step can be far too slow.", "rates": "Harmonic transition-state theory, on the adsorbates' own modes less a saddle's lowest, with those under 50 cm⁻¹ raised to that, and ideal gases with their full entropy. There's no tunnelling, and equivalent paths count once. Diffusion and a molecule's landing in its adsorbed state are assumed to have no barrier. An atom joins or leaves a solid, with no barrier, as a bare adatom. On a flat face a lone one usually lies well above the solid, so the last ligand may leave more easily at a real step or island. A metal atom can also do so with one of the face's O, as at a kink, and in a further run with one halogen. Either can give etching, which may or may not be real. Where DFT's layers of a compound film's own elements, or of Al or Zn, gather into islands, atoms also pass straight between those and the solids, which can speed etching as well as growth, though a step's values are a lone adatom's. Other atoms first have to leave theirs.", "simulation": "Our own mean-field rate equations, with 15 sites a nm² and nothing fitted to measurements, ran from the clean face for up to 100 cycles. Residues can go on building up for thousands, so even a growth that isn't marked as still changing may later fall, or stop. By-products never return, one with a metal, Si or B but no C or H leaves no faster than its vapour pressure in that functional allows (where it isn't also a reactant, and the calculated solids and 100 Pa of O2 can make it up; RPBE's is often many powers of ten above the others', and can give false etching), and the face keeps its structure. In a cycle, residues stay on top and block the face, and a solid that their chemical potentials favour is only noted. The precursor was also run by itself, on the steps that all its cycles on this face share, and once more with its metal's carbides, nitrides, oxides and phosphides free to grow and one atomic layer of the film within reach. Any carbon of its own can also become graphite, with no barrier, in a third such run, and in no other. In those three its own O, and its N except on a nitride, are crowded as its other fragments are. No other solid has a surface of its own, so the model can miss the growth of an oxide that ends a real window. The cycles ended sooner only where they repeated exactly, or were very slow to integrate. Any others are marked as still changing if their deposit varied by over 5% plus 0.005 atoms a nm² in the last 30, unless they swing. A swing's mean can depend on the time steps. The metal and each calculated compound of the film's two elements can grow, with no barrier to nucleation or to mixing, though a bare metal atom reaches a compound only through its pure solid, and one atomic layer of the earlier film can react in each cycle, or in the whole of a reactant's run by itself. Many windows rest on that depth. Si or B that nothing takes up stays adsorbed, so its dose limits itself by assumption. Bare foreign adatoms that are under 1e-20 a site name no solid, unless the face also holds islands of them, or bare carbon chains.", "crowding": "A fragment's binding weakens as in DFT's layers of it, or of one with the same two or more atoms other than H, and steeply beyond the densest, which a small cell can make too sharp for a large ligand. Any other, and NH3, is raised by the layer's spreading pressure times its van der Waals footprint, and if it's volatile by at most its binding. Any attraction in DFT's layers is left out, unless single atoms gather into islands. A gas with a calculated vapour pressure counts as volatile above 1e-4 Pa, a sharp switch that can itself start or stop the growth. Only this cycle's own layers lend their curves, so another cycle on this face may crowd the same fragment differently. A molecule that may lie on top of the layer takes almost no room, so one that evaporates slowly can pile up past a layer. A metal complex's saddle is raised as its reactants are, and any other by the mean of its two sides. There are no hydrogen bonds between unlike species, so NH3 and H2O are hindered too much. In 5678 of our rev-vdW-DF2 calculations of a fragment or a saddle in a layer of another, made after this rule was chosen, the mean rise was 0.52 eV, and 0.80 eV by this rule, whose mean error was 0.50 eV (77% of the rises' mean size). 40% of those layers were of O, CO, Cl or F, and 75% on pure metals. A full layer can jam, since a step's products need their whole size in it, which can give a false lack of growth. Growth can be very sensitive to those sizes: making one residue 7% smaller cut one cycle's a hundredfold, and giving fragments that differ only in H their own sizes, in place of one, moved some onsets by over 200 K, in several functionals alike. The model also assumes that H crowds only H, that bare metal atoms crowd only each other, that a co-reactant's own O, N, halogen, Si, B, Al or Zn species crowd only each other (but for O beside a halide or oxide precursor), and that all the rest crowd each other. In DFT's layers those groups do crowd each other. The assumption stands in for a real layer's defects and for reactions on top of it, so the groups' amounts can add up to more than a real face holds. One further run has a single group."}, "checks_against_measurements": ["This model missed our pass mark against published processes (70% of each outcome right, and temperatures within 50 K, better than guessing their median and 75% in order). So did an earlier version, whose cases guided its changes. It ran at its own doses, on flat faces, and is fitted to no case, but wasn't built blind to any. Growth counted, self-limited or not, at any temperature that the paper tried, unless one foreign solid stayed favoured. The figures are rev-vdW-DF2's. Its new cases are too few for a pass. Of 6 processes that grew the metal, it grew it in 3, but all of those are just old cases with one more dose. In 6 that grew an oxide or a nitride, it grew no metal, but nothing else either. For 7 precursors, its temperatures of decomposition were a mean 219 K from the published ones (42% of the absolute temperature; +162 K with its sign), or 120 K (23%; +40 K) if their carbon can become graphite, against 85 K for guessing their median. Many of the published ones are only upper bounds, and one is disputed. On the old cases, which are no test of the changes, it grew the metal in 19 of the 24 that did (RPBE in 4, and rev-vdW-DF2 in 2 if every adsorbate crowds every other), and wrongly in 3 of the 11 that didn't. It was off by 78 K (16%; +58 K) in 18 lowest reported temperatures of growth, against 47 K for guessing, and by 267 K (50%; +255 K) in 8 of decomposition, or 126 K (24%; +37 K) with graphite, against 86 K. Temperatures outside 50 to 650 °C count as those ends, and without graphite 9 of the 15 precursors didn't decompose below 650 °C. Most of the processes that grew the metal burn the ligands of Ru, Rh or Ir, and none confirms the model's growth from a chloride, or of a silicide or an aluminide.", "Against the tabulated enthalpies of 26 whole reactions of 12 precursors (halides, carbonyls and RuO₄), for each molecule of precursor, the mean absolute error was 1.57 eV (47% of the mean size) in rev-vdW-DF2, 1.59 (47%) in r²SCAN+rVV10, 1.94 (57%) in optB88-vdW and 1.76 (52%) in RPBE. Every one was too far uphill in every method, so the methods' spread doesn't show this error. VASP repeated three of them in all but RPBE, and was a further 0.05 to 0.36 eV uphill (2% to 13% of the error). In rev-vdW-DF2, 93 differences between them of over 0.3 eV (5.1 on average) were 15% off, and 95% had the right sign. So rev-vdW-DF2 missed our pass mark (0.5 eV and 15%). For 3 that burn two precursors' ligands, the mean absolute error was 5.53 eV (8.9% of the mean size) in rev-vdW-DF2, 4.46 (7.1%) in r²SCAN+rVV10, 5.67 (9.1%) in optB88-vdW and 4.88 (7.8%) in RPBE. So rev-vdW-DF2 missed our pass mark (the same).", "Against 15 barriers of small molecules on Ru, Rh, Ir and NiAl, derived from measurements (three are those of functionals that match molecular beams, one of them RPBE), the mean absolute error was 0.41 eV (46% of the mean size) in rev-vdW-DF2, 0.50 (55%) in r²SCAN+rVV10, 0.35 (39%) in optB88-vdW and 0.16 (18%) in RPBE. On average rev-vdW-DF2 put the 7 from the gas 0.56 eV (77%) too low, the 5 splittings on the surface 0.29 eV (31%) too low and the 3 recombinations 0.28 eV (22%) too high. In rev-vdW-DF2, 29 differences between them of over 0.2 eV (0.87 on average) were 58% off, and 86% had the right sign. So rev-vdW-DF2 missed our pass mark (0.2 eV and 25%, with differences under 50% off and 85% right in sign). RPBE met it. Trends between faces are barely tested. No measured case had a halogen, a precursor or a large ligand, or was on Mo or a silicide.", "Against 9 binding energies of H, O and small molecules on Ru, Rh and Ir, derived from measurements, the mean absolute error was 0.33 eV (29% of the mean size) in rev-vdW-DF2, 0.49 (43%) in r²SCAN+rVV10, 0.33 (29%) in optB88-vdW and 0.29 (25%) in RPBE. In rev-vdW-DF2, all of them were too strong. RPBE's error is mostly that of NH₃ and two alkanes, which it binds too weakly or not at all. In rev-vdW-DF2, 7 differences between them of over 0.2 eV (0.61 on average) were 25% off, and 100% had the right sign. So rev-vdW-DF2 missed our pass mark (0.2 eV and 25%, with differences under 50% off and 85% right in sign). Trends between faces are barely tested. No measured case had a halogen, a precursor or a large ligand, or was on Mo or a compound."], "this_network": {"fragments": 63, "steps": {"with a saddle": 66, "with no saddle on their lowest proposed path": 4, "with an estimated top": 6, "dropped, since a fragment of theirs falls apart by itself": 1}, "layers": 10}, "how_steps_are_given": "Each functional's list is the reaction energy and the barrier (electronic, in eV), and log10 of the rate constant per second at 200, 300 and 400 °C. All are for the bare face, and count from reactants that lie apart, so crowding changes them. A rate is the constant times each reactant's coverage, and a landing's is for one site at its dose's pressure. The bonds and the prefactor are rev-vdW-DF2's, and the prefactor goes with the electronic barrier at 300 °C. The lists of fastest steps rank only scissions, chosen transfers and desorption, and not additions or most other reverse steps, which may be faster.", "cycle": {"simulation": "rev-vdW-DF2's at 400 °C", "outcome": "no growth of MoSi2", "route": "A closed route for one unit of film, which doesn't run at any useful rate. It's pieced together from the commonest steps in any of that simulation's cycles, with a preference for taking up a co-reactant and for ordinary by-products.", "net": {"reaction": "Mo(PF3)6(g) + 2 SiH2I2(g) → MoSi2(s) + 6 PF3(g) + 4 HI(g)", "electronic energy, and free energy at 200, 300 and 400 °C with each gas at 1 bar, in eV": {"rev-vdW-DF2": [3.91, -1.73, -2.78, -3.81], "r²SCAN+rVV10": [5.34, -0.3, -1.35, -2.39], "optB88-vdW": [4.51, -1.13, -2.18, -3.21], "RPBE": [2.9, -2.74, -3.79, -4.83]}, "agreement": "The functionals agree on the sign at 300 °C, where they differ by up to 2.44 eV, or 97% of its mean size.", "by_other_methods": {"about": "Enthalpy at 298 K, partly from measurement. The gases and the solid's free atoms are in each method, in Gaussians, with rev-vdW-DF2's vibrations. The atoms condense by their elements' measured enthalpies of sublimation (CRC Handbook, 2000), and a compound forms from its elements in rev-vdW-DF2. It has no spin–orbit coupling, whose lowering of a heavy atom would put deposition further downhill. No rate or simulation uses it. Against the tabulated enthalpies of 12 reductions of gaseous halides and oxides by H₂, the mean absolute error was 0.46 eV (20% of the mean size) in ωB97M-V, 0.55 (23%) in ωB97M(2) and 0.35 (15%) in CCSD(T). So ωB97M-V missed our pass mark (0.5 eV and 15%). On the 26 reactions by which the slabs' methods were checked, the mean absolute error was 0.72 eV (21% of the mean size) in ωB97M-V, 0.85 (25%) in ωB97M(2) and 0.32 (9.4%) in CCSD(T). On the 3 that burn ligands, the mean absolute error was 1.68 eV (2.7% of the mean size) in ωB97M-V, 1.68 (2.7%) in ωB97M(2) and 0.32 (2.1%) in CCSD(T) (on the 1 that gave a value). No scored case had Rh or Ir.", "enthalpy_at_25_°C_eV": {"ωB97M-V": 3.04, "ωB97M(2)": 3.83}}}, "doses": [{"dose": "Mo(PF3)6", "sum": "Mo(PF3)6(g) + 2 Si* → MoSi2(s) + 6 PF3(g)", "steps": [{"step": "Mo(PF3)6(g) → Mo(PF3)6*", "rev-vdW-DF2": [-0.51, 0.0, 3.5, 2.9, 2.4], "r²SCAN+rVV10": [-0.64, 0.0, 3.5, 3.5, 3.4], "optB88-vdW": [-0.73, 0.0, 3.5, 3.5, 3.4], "RPBE": [0.34, 0.34, -5.5, -4.6, -3.9]}, {"step": "Mo(PF3)6* → Mo(PF3)5* + PF3*", "rev-vdW-DF2": [-0.23, 1.35, -1.1, 1.4, 3.1], "r²SCAN+rVV10": [-0.14, 1.48, -2.5, 0.2, 2.1], "optB88-vdW": [-0.24, 1.25, 0.0, 2.2, 3.9], "RPBE": [0.88, 1.63, -4.1, -1.1, 1.0], "bonds_at_the_saddle": "Mo–P 3.65 Å", "log10_prefactor": 13.2}, {"step": "Mo(PF3)5* → Mo(PF3)4* + PF3*", "rev-vdW-DF2": [-0.02, 1.31, 0.4, 2.8, 4.5], "r²SCAN+rVV10": [-0.2, 1.44, -1.0, 1.7, 3.5], "optB88-vdW": [0.2, 1.29, 0.6, 3.0, 4.7], "RPBE": [0.41, 1.07, 3.0, 4.9, 6.3], "bonds_at_the_saddle": "Mo–P 3.96 Å", "log10_prefactor": 14.3}, {"step": "Mo(PF3)4* → Mo(PF3)3* + PF3*", "rev-vdW-DF2": [-0.57, 0.35, 9.9, 10.5, 11.0], "r²SCAN+rVV10": [-0.57, 0.46, 8.8, 9.6, 10.2], "optB88-vdW": [-0.41, 0.31, 10.3, 10.9, 11.2], "RPBE": [-0.42, 0.23, 11.2, 11.6, 11.9], "bonds_at_the_saddle": "Mo–P 3.11 Å", "log10_prefactor": 13.6}, {"step": "Mo(PF3)3* → Mo(PF3)2* + PF3*", "rev-vdW-DF2": [0.2, 0.89, 4.8, 6.4, 7.5], "r²SCAN+rVV10": [0.29, 1.1, 2.5, 4.5, 6.0], "optB88-vdW": [0.21, 0.82, 5.5, 7.0, 8.1], "RPBE": [0.09, 0.76, 6.1, 7.5, 8.5], "bonds_at_the_saddle": "Mo–P 3.10 Å", "log10_prefactor": 14.2}, {"step": "Mo(PF3)2* → Mo(PF3)* + PF3*", "rev-vdW-DF2": [1.3, 1.4, -0.6, 1.8, 3.6], "r²SCAN+rVV10": [1.39, 1.6, -2.6, 0.3, 2.4], "optB88-vdW": [1.31, 1.37, -0.8, 1.7, 3.5], "RPBE": [1.33, 1.33, -0.9, 1.6, 3.4], "bonds_at_the_saddle": "Mo–P 3.56 Å", "log10_prefactor": 14.2}, {"step": "Mo(PF3)* → Mo* + PF3*", "rev-vdW-DF2": [1.21, 1.36, -0.5, 1.9, 3.6], "r²SCAN+rVV10": [1.28, 1.59, -3.1, -0.1, 2.0], "optB88-vdW": [1.22, 1.29, -0.5, 1.9, 3.5], "RPBE": [1.43, 1.43, -2.8, 0.0, 1.9], "bonds_at_the_saddle": "Mo–P 3.99 Å", "log10_prefactor": 13.8}, {"step": "PF3* → PF3(g)", "times": "6", "rev-vdW-DF2": [0.4, 0.4, 13.0, 13.1, 13.1], "r²SCAN+rVV10": [0.6, 0.6, 11.4, 12.3, 12.9], "optB88-vdW": [0.38, 0.38, 13.0, 13.1, 13.1], "RPBE": [-0.29, 0.0, 13.0, 13.1, 13.1], "log10_prefactor": 16.6}, {"step": "Mo* → Mo(s)", "reaction_energy_eV": {"rev-vdW-DF2": -0.7, "r²SCAN+rVV10": -0.64, "optB88-vdW": -0.71, "RPBE": -0.48}}, {"step": "1/2 Mo(s) + Si* → 1/2 MoSi2(s)", "times": "2", "reaction_energy_eV": {"rev-vdW-DF2": -0.72, "r²SCAN+rVV10": -0.85, "optB88-vdW": -0.66, "RPBE": -0.72}}]}, {"dose": "SiH2I2", "sum": "2 SiH2I2(g) → 4 HI(g) + 2 Si*", "steps": [{"step": "SiH2I2(g) → SiH2I2*", "times": "2", "rev-vdW-DF2": [-0.64, 0.0, 4.7, 4.6, 4.6], "r²SCAN+rVV10": [-0.65, 0.0, 4.7, 4.6, 4.6], "optB88-vdW": [-0.71, 0.0, 4.7, 4.6, 4.6], "RPBE": [0.17, 0.17, -1.6, -1.0, -0.6]}, {"step": "SiH2I2* → SiHI2* + H*", "times": "2", "rev-vdW-DF2": [-1.22, 0.23, 10.7, 11.0, 11.2], "r²SCAN+rVV10": [-1.36, 0.29, 10.0, 10.4, 10.7], "optB88-vdW": [-1.23, 0.26, 10.3, 10.7, 11.0], "RPBE": [-1.18, 0.32, 9.7, 10.2, 10.5], "bonds_at_the_saddle": "Si–H 1.58 Å", "log10_prefactor": 13.0}, {"step": "SiHI2* → SiHI* + I*", "times": "2", "rev-vdW-DF2": [-0.49, 0.01, 12.3, 12.3, 12.3], "r²SCAN+rVV10": [-0.57, 0.09, 11.4, 11.5, 11.7], "optB88-vdW": [-0.42, 0.15, 10.8, 11.0, 11.2], "RPBE": [-0.45, 0.17, 10.5, 10.8, 11.0], "bonds_at_the_saddle": "Si–I 2.75 Å", "log10_prefactor": 12.3}, {"step": "SiHI* → SiI* + H*", "times": "2", "rev-vdW-DF2": [-0.18, 0.56, 7.3, 8.3, 9.0], "r²SCAN+rVV10": [-0.2, 0.64, 6.5, 7.6, 8.4], "optB88-vdW": [-0.1, 0.61, 6.8, 7.9, 8.6], "RPBE": [-0.25, 0.59, 7.0, 8.1, 8.8], "bonds_at_the_saddle": "Si–H 2.00 Å", "log10_prefactor": 13.3}, {"step": "SiI* + H* → HI* + Si*", "times": "4", "note": "Its top isn't a converged saddle, but is held where a learned potential's was.", "rev-vdW-DF2": [1.23, 1.25, 0.4, 2.6, 4.2], "r²SCAN+rVV10": [1.45, 1.49, -2.2, 0.5, 2.3], "optB88-vdW": [1.24, 1.3, -0.1, 2.2, 3.8], "RPBE": [1.25, 1.4, -1.3, 1.2, 3.0], "log10_prefactor": 13.6}, {"step": "Si* + I* → SiI*", "times": "2", "rev-vdW-DF2": [0.55, 0.62, 5.3, 6.4, 7.2], "r²SCAN+rVV10": [0.53, 0.64, 5.0, 6.2, 7.1], "optB88-vdW": [0.57, 0.58, 5.7, 6.8, 7.5], "RPBE": [0.57, 0.69, 4.6, 5.8, 6.7], "bonds_at_the_saddle": "Si–I 2.60 Å", "log10_prefactor": 11.9}, {"step": "HI* → HI(g)", "times": "4", "rev-vdW-DF2": [0.33, 0.33, 11.5, 11.9, 12.2], "r²SCAN+rVV10": [0.34, 0.34, 11.4, 11.8, 12.2], "optB88-vdW": [0.37, 0.37, 11.0, 11.6, 11.9], "RPBE": [-0.06, 0.0, 13.0, 13.1, 13.1], "log10_prefactor": 14.8}]}]}, "competing_reactions": {"fastest_steps_of_each_reactant_and_ligand": {"Mo(PF3)6*": [{"step": "Mo(PF3)6* → Mo(PF3)6(g)", "rev-vdW-DF2": [0.51, 0.51, 12.9, 13.1, 13.1], "r²SCAN+rVV10": [0.64, 0.64, 11.6, 12.5, 13.1], "optB88-vdW": [0.73, 0.73, 10.6, 11.7, 12.5], "RPBE": [-0.34, 0.0, 13.0, 13.1, 13.1], "log10_prefactor": 17.6}, {"step": "Mo(PF3)6* → Mo(PF3)5* + PF3*", "values": "as above"}], "SiH2I2*": [{"step": "SiH2I2* → SiH2I2(g)", "rev-vdW-DF2": [0.64, 0.64, 10.6, 11.6, 12.3], "r²SCAN+rVV10": [0.65, 0.65, 10.5, 11.5, 12.2], "optB88-vdW": [0.71, 0.71, 9.9, 11.0, 11.7], "RPBE": [-0.17, 0.0, 13.0, 13.1, 13.1], "log10_prefactor": 17.2}, {"step": "SiH2I2* → SiHI2* + H*", "values": "as above"}, {"step": "SiH2I2* → SiH2I* + I*", "rev-vdW-DF2": [-1.33, 0.18, 10.6, 10.9, 11.1], "r²SCAN+rVV10": [-1.47, 0.22, 10.2, 10.5, 10.8], "optB88-vdW": [-1.35, 0.23, 10.1, 10.5, 10.7], "RPBE": [-1.36, 0.19, 10.5, 10.8, 11.0], "bonds_at_the_saddle": "Si–I 2.63 Å", "log10_prefactor": 12.5}], "PF3*": [{"step": "PF3* → PF3(g)", "values": "as above"}, {"step": "PF3* → PF2* + F*", "rev-vdW-DF2": [-1.21, 0.04, 12.2, 12.2, 12.3], "r²SCAN+rVV10": [-1.17, 0.08, 11.7, 11.9, 12.0], "optB88-vdW": [-1.32, 0.05, 12.0, 12.1, 12.2], "RPBE": [-1.53, 0.04, 12.2, 12.2, 12.3], "bonds_at_the_saddle": "P–F 1.75 Å", "log10_prefactor": 12.6}]}, "the_precursor_alone": {"about": "One dose and purge of the precursor on the clean face at 400 °C, in rev-vdW-DF2's simulation.", "gases_given_off_less_taken_up_per_nm2": {}, "left_on_each_nm2": {}}, "by_thermodynamics": {"about": "Each reactant's most favourable overall reaction by itself or with the film, whatever its rate, among the calculated solids and this network's gases, by rev-vdW-DF2's free energy at 300 °C.", "Mo(PF3)6": {"reaction": "9/4 MoSi2(s) + Mo(PF3)6(g) → 11/4 MoP2(s) + 1/2 MoP(s) + 9/2 SiF4(g)", "electronic energy, and free energy at 200, 300 and 400 °C with each gas at 1 bar, in eV": {"rev-vdW-DF2": [-14.17, -16.69, -17.16, -17.63], "r²SCAN+rVV10": [-14.27, -16.79, -17.26, -17.73], "optB88-vdW": [-14.75, -17.27, -17.74, -18.21], "RPBE": [-13.53, -16.05, -16.52, -16.99]}, "agreement": "The functionals agree on the sign at 300 °C, where they differ by up to 1.22 eV, or 7% of its mean size."}, "SiH2I2": {"reaction": "SiH2I2(g) → 1/2 Si(s) + 1/2 SiI4(g) + H2(g)", "electronic energy, and free energy at 200, 300 and 400 °C with each gas at 1 bar, in eV": {"rev-vdW-DF2": [-0.11, -0.29, -0.32, -0.35], "r²SCAN+rVV10": [-0.06, -0.24, -0.27, -0.3], "optB88-vdW": [-0.1, -0.27, -0.3, -0.34], "RPBE": [0.06, -0.11, -0.14, -0.17]}, "agreement": "The functionals agree on the sign at 300 °C, where they differ by up to 0.18 eV, or 70% of its mean size."}}, "decomposition_in_the_gas": {"method": "Single points in Gaussian bases in our DFT code, on PBE0-D3(BJ) structures, for the single steps that a search with the learned potential OrbMol-v2 found likeliest. Saddles have transition-state theory's rates, and bonds that break without one a ceiling, from rejoining at every collision. The rates are for 10 Pa of the vapour in 100 Pa of N2, and are forward ones alone, so less is lost where the products rejoin. Surfaces, chains and routes of several steps aren't counted, and can be far faster. Against 5 measured rates of silanes' and aluminium alkyls' eliminations at high pressure, the rates were off by a mean factor of 18.1 in ωB97M-V, 19.8 in PBE0-D3(BJ) and 86.0 in r²SCAN-D4. As free-energy barriers, in ωB97M-V, 8 differences between them of over 0.2 eV (0.68 on average) were 29% off, and 100% had the right sign. So ωB97M-V missed our pass mark (tenfold, with differences under 50% off and 85% right in sign). No transition metal's rate was checked, nor the slowing at low pressure. These rates aren't in the simulation.", "Mo(PF3)6": {"fastest_at_400_°C": "Mo(PF3)6 → Mo(PF3)5 + PF3", "log10 of a ceiling on the calculated channels' forward rate per second at 200, 300 and 400 °C": {"ωB97M-V": [0.9, 4.5, 6.5], "PBE0-D3(BJ)": [0.1, 3.7, 6.2], "r²SCAN-D4": [0.7, 4.3, 6.5], "ωB97M(2)": [-0.1, 3.6, 6.1]}}, "SiH2I2": {"fastest_at_400_°C": "SiH2I2 → SiHI + HI", "log10 of the calculated channels' forward rate per second at 200, 300 and 400 °C": {"ωB97M-V": [-13.2, -8.7, -5.7], "PBE0-D3(BJ)": [-14.2, -9.5, -6.2], "r²SCAN-D4": [-14.1, -9.3, -6.1], "ωB97M(2)": [-13.8, -9.3, -6.1], "CCSD(T)": [-13.5, -9.0, -5.8]}}}}, "simulated_growth": {"about": "Simulated every 25 °C. Growth is the metal's atoms a nm² in the last cycle, and counts from 0.15. It's unlimited, as in chemical vapour deposition, if it's over 30 or if a dose of the precursor by itself still deposits over a quarter as much after 200 to 1,900 s of it, on the shared steps, which lack any traps or routes that this cycle's add. That deposit may then still be changing, by tenfold or more. What one reactant deposits otherwise is named at about that share, and etching is a net loss of the metal. Such rates assume an endless supply of gas. Self-limited growth needn't be saturated, since the cycle may clear the residues that stop a reactant by itself. A window is where growth is self-limited, the metal's share of the deposit is within 9 at.% of the film's, the precursor doesn't go on depositing with its residues, and no foreign solid is named. One is named only if it's favoured at the end of every dose (in unlimited growth, of the precursor's), among the elements and the incomplete set of compounds, nearly all binary, that were calculated. The face also has to hold over one atom a nm² of each of its foreign elements, even if only in whole ligands, so a solid may be favoured within a window too. Of several, the one that gains most for each of its atoms is named, though another may be more stable. All four functionals put every checked deposition from a halide, a carbonyl or RuO4 too far uphill, by about half of its enthalpy's mean size, so a lack of growth, or etching, may be false even where they agree.", "doubt": "Near or below the simulated amounts of Si*, DFT's layers rebuild the face or react, so their saturation is unsure, and a real face may go on reacting.", "rev-vdW-DF2": {"outcomes": {"50 to 650 °C": "no growth of MoSi2"}, "°C": [100, 150, 200, 250, 300, 350, 400], "Mo in a cycle": [0, 0, 0, 0, 0, 0, 0], "Si in a cycle": [0, 0, 0, 0, 0, 0, 0], "Mo from the precursor alone": [0, 0, 0, 0, 0, 0, 0], "at_400_°C_where_the_cycles_give_no_growth": {"left_on_each_nm2": {"Si*": 16, "H*": 0.056}, "most_limiting_step": "Mo(PF3)6* → Mo(PF3)5* + PF3*, in the dose and purge of Mo(PF3)6. Its barrier on the bare face is 1.35 eV. Made ten times faster both ways, it raises the growth a few cycles later from 7.5e-07 to 7.5e-06, the most of 31 tried that pile up no residue. Over the last 20 of 200 more cycles the mean growth is 7.5e-06 with that haste, and 7.5e-07 without."}}, "r²SCAN+rVV10": {"outcomes": {"50 to 650 °C": "no growth of MoSi2"}, "°C": [100, 150, 200, 250, 300, 350, 400], "Mo in a cycle": [0, 0, 0, 0, 0, 0, 0], "Si in a cycle": [0, 0, 0, 0, 0, 0, 0], "Mo from the precursor alone": [0, 0, 0, 0, 0, 0, 0], "at_400_°C_where_the_cycles_give_no_growth": {"left_on_each_nm2": {"Si*": 17}, "most_limiting_step": "Mo(PF3)6* → Mo(PF3)5* + PF3*, in the dose and purge of Mo(PF3)6. Its barrier on the bare face is 1.48 eV. Made ten times faster both ways, it raises the growth a few cycles later from 7.1e-07 to 7.1e-06, the most of 26 tried that pile up no residue. Over the last 20 of 200 more cycles the mean growth is 7.1e-06 with that haste, and 7.1e-07 without."}}, "optB88-vdW": {"outcomes": {"50 to 650 °C": "no growth of MoSi2"}, "°C": [100, 150, 200, 250, 300, 350, 400], "Mo in a cycle": [0, 0, 0, 0, 0, 0, 0], "Si in a cycle": [0, 0, 0, 0, 0, 0, 0], "Mo from the precursor alone": [0, 0, 0, 0, 0, 0, 0], "at_400_°C_where_the_cycles_give_no_growth": {"left_on_each_nm2": {"Si*": 15, "H*": 0.17}, "most_limiting_step": "Mo(PF3)6* → Mo(PF3)5* + PF3*, in the dose and purge of Mo(PF3)6. Its barrier on the bare face is 1.25 eV. Made ten times faster both ways, it raises the growth a few cycles later from 0.00018 to 0.0018, the most of 28 tried that pile up no residue. Over the last 20 of 200 more cycles the mean growth is 0.0016 with that haste, and 0.00018 without."}}, "RPBE": {"outcomes": {"50 to 650 °C": "no growth of MoSi2"}, "°C": [100, 150, 200, 250, 300, 350, 400], "Mo in a cycle": [0, 0, 0, 0, 0, 0, 0], "Si in a cycle": [0, 0, 0, 0, 0, 0, 0], "Mo from the precursor alone": [0, 0, 0, 0, 0, 0, 0], "at_400_°C_where_the_cycles_give_no_growth": {"left_on_each_nm2": {"Si*": 2.6, "I*": 0.61, "H*": 0.096}}}, "rev-vdW-DF2, if every adsorbate crowds every other": {"50 to 650 °C": "no growth of MoSi2"}, "rev-vdW-DF2, if a metal atom can join or leave the film with one halogen, as at a kink": {"50 to 650 °C": "no growth of MoSi2"}}, "one_simulated_cycle": {"about": "Cycle 100 of rev-vdW-DF2's simulation at 400 °C, on each nm². Only the largest amounts are given.", "doses": [{"dose": "Mo(PF3)6", "gases_given_off_less_taken_up": {"H2(g)": 0.012}, "left_after_its_purge": {"Si*": 16}, "change_in_solids": {}}, {"dose": "SiH2I2", "gases_given_off_less_taken_up": {"SiH2I2(g)": -0.15, "SiI2(g)": 0.14, "H2(g)": 0.13, "HI(g)": 0.02}, "left_after_its_purge": {"Si*": 16, "H*": 0.056}, "change_in_solids": {}}], "atoms_still_piling_up_in_each_cycle": {"Si": 0.01}}, "simulated_window_up_to_400_°C": {"rev-vdW-DF2": "none", "r²SCAN+rVV10": "none", "optB88-vdW": "none", "RPBE": "none", "agreement": "No functional has one.", "rev-vdW-DF2, if every adsorbate crowds every other": "none", "rev-vdW-DF2, if a metal atom can join or leave the film with one halogen, as at a kink": "none"}}